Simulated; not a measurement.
{"formula": "AuZn2", "space_group": "Cmcm", "property": "optical response and colour of a metal", "method": {"name": "r²SCAN", "program": "dft", "known_error": "In our tests on 21 metals, its reflectance near 633 nm missed the measured one by 4 percentage points in the median, but by 19 to 28 in copper, TiN and AuAl₂, and in an earlier test by 38 in VN."}, "notes": ["The spectrum is that of independent particles, without local fields or spin–orbit coupling. The free electrons' damping isn't calculated, but taken as 0.1 eV. The transitions between bands are smeared by 0.1 eV, and their lifetimes, which would smooth peaks and dips, are left out.", "A reflectance is a flat surface's at normal incidence, and the colour is that of its mirror reflection in daylight. They and ε are means over polarisations. The film is free-standing and has that mean ε, and the sunlight is AM1.5G. The sphere is far smaller than the wavelength, and a value for a range is a mean over photon energy.", "r²SCAN puts the filled d bands of Au too high, so any transitions from them begin too low, in a true metal by some tenths of an eV.", "The lowest plasmon is taken as the first energy at which ε₁ rises through zero with an ε₂ under 2, or under 5 if that zero is sharp. The strongest peak of energy loss can lie far higher. Over 8 eV ε₁ often grazes zero, so the plasmon can be many eV wide, and another zero could have counted. Its energy hasn't been tested against measurement."], "caution": "The crystal's structure or ground state is in some doubt; see the notes after the results.", "structure": {"cell": {"a": 3.798, "b": 12.277, "c": 3.898}, "sites": [["Au", "4c", 0, 0.0963, 0.25], ["Zn", "4c", 0, 0.4242, 0.25], ["Zn", "4c", 0, 0.7502, 0.25]], "relaxed_in": "r²SCAN", "starting_structure": "a calculated one from the Alexandria database"}, "values": {"unscreened_plasma_energy_of_free_electrons_eV": 8.28, "least_unscreened_plasma_energy_over_polarisations_eV": 7.66, "polarisation_of_plasmon_and_onset": "along a", "lowest_plasmon_eV": 10.93, "interband_onset_eV": null, "reflectance_percent": {"450 nm": 71, "550 nm": 74, "633 nm": 76, "650 nm": 76}, "permittivity_at_633_nm": {"ε1": -22, "ε2": 21}, "interband_ε2": {"0.5 eV": 50, "0.75 eV": 32, "1 eV": 29, "1.25 eV": 29, "1.5 eV": 25, "2 eV": 19, "3 eV": 10, "5 eV": 3.8}, "plasmonic_quality_−ε1/ε2_at_633_nm": 1.0, "colour_CIELAB": {"L*": 89, "a*": 0, "b*": 3, "C*": 3}, "sunlight_absorbed_by_an_opaque_piece_percent": 22, "daylight_through_a_10_nm_film_percent": 19, "width_of_hyperbolic_range_eV": 0.0, "absorption_of_a_small_sphere_in_water_um2_per_um3": {"400 to 700 nm": 12, "700 to 1350 nm": 2.8}, "mean_interband_ε2_from_800_to_2500_nm": 31}, "ground_state": {"method": "r²SCAN", "program": "dft", "energy_above_hull_meV_per_atom": 20, "magnetic_order": "none"}, "notes_on_the_results": {"notes": ["The free electrons' plasma energy is 8.28 eV (8.8 along a, 7.7 along b and 8.4 along c). The plasmon is given for light polarised along a, where the crystal conducts best. With the transitions between bands, the lowest plasmon lies at 10.93 eV, where that polarisation's ε₁ rises through zero and ε₂, with the free electrons' part, is 1.9.", "For light polarised along a, the ε₂ of the transitions between bands is already over 1 at 0.3 eV, the lowest energy that is looked at, so no onset is given. A clear window, in which it stays under 1 just above the plasmon, is looked for only where the plasmon lies under 5 eV.", "At 633 nm, depending on the polarisation, it reflects 80% along a, 72% along b and 78% along c, a contrast of 8 points.", "The absorption of a small sphere of it in water has no strong, clear peak between 0.5 and 5 eV, but rises to 138 μm² per μm³ by 5 eV. The sphere's plasmon needs ε₁ near −3.5 and a small ε₂.", "The remaining notes are on the crystal's structure and ground state.", "Another structure of this formula, one built by analogy with a form of Mg₂Au, in space group Pnma, lies 20 meV per atom below the crystal."]}, "run_times": {"this_property": ["r²SCAN single point with independent-particle optics (6 atoms, 672 k-points, 336-point k-mesh for the optics, 73 bands, k·p interpolation between the k-points): 2.0 min on 4 vCPUs (Intel Xeon)."]}}